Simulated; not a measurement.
{"formula": "FeNi3Pd12", "space_group": "P4/mmm", "property": "Bader charges", "method": {"name": "r²SCAN, with Bader's analysis of the density", "program": "our DFT code", "known_error": "In our tests on over 100 crystals, our DFT code's and VASP's mean charges of an element differed by 0.01 e in the median, and by about 0.3 e at most, in perchlorates, where our DFT code's match a calculation with all the electrons."}, "notes": ["Sites are numbered by element in the order of the structure's list, and are given only where an element's atoms differ by 0.05 e or more.", "A Bader charge is not an oxidation state: in a salt it's usually smaller, and in an alloy it also counts how the atoms share the space.", "Our own script averages the atoms' charges, and gives any maximum of the density on a bond between two like atoms of a non-metal or metalloid to those atoms.", "Electrons between the atoms, as in an electride, count as an atom's unless the density has a maximum there.", "The remaining notes are on the crystal's structure and ground state.", "r²SCAN puts the magnetic metals Cr, Fe and Co too low in energy beside many of their compounds, so one that has been made can seem unstable, most of all where that element is among its competing phases.", "r²SCAN can give a metal moments that are too large, or that the real one lacks, and can choose the wrong order."], "values": {"mean_charges_e": {"Fe": 0.86, "Ni": 0.35, "Pd": -0.16}, "charges_of_unlike_sites_e": {"Pd1": -0.26, "Pd2": -0.11, "Pd3": -0.14, "Pd4": -0.19, "Pd5": -0.12}, "mean_basin_volumes_Å3": {"Fe": 10.6, "Ni": 11.2, "Pd": 15.1}}, "structure": {"cell": {"a": 3.836, "c": 15.335}, "sites": [["Fe", "1a", 0, 0, 0], ["Ni", "1b", 0, 0, 0.5], ["Ni", "2g", 0, 0, 0.2519], ["Pd", "1c", 0.5, 0.5, 0], ["Pd", "1d", 0.5, 0.5, 0.5], ["Pd", "2h", 0.5, 0.5, 0.2506], ["Pd", "4i", 0, 0.5, 0.1251], ["Pd", "4i", 0, 0.5, 0.3758]], "relaxed_in": "r²SCAN", "starting_structure": "a calculated one from the Alexandria database"}, "ground_state": {"method": "r²SCAN", "program": "our DFT code", "energy_above_hull_meV_per_atom": 51, "magnetic_order": "ferromagnetic"}, "run_times": {"this_property": ["Our DFT code, r²SCAN single point with Bader charges (16 atoms, 864 k-points, spin-polarised): 2.6 min on 16 vCPUs (Intel Xeon)."]}}